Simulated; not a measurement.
{"formula": "Sb2P4O13", "space_group": "C2/c", "property": "one free layer's structure and bands, and the energy to peel it off the crystal", "method": {"name": "r²SCAN+rVV10, with HSE06 for the gap that is marked so", "program": "dft", "known_error": "In our tests its exfoliation energies lay within the wide scatter of measurements for three crystals and 35% under the one measurement for a fourth, the gaps of 11 monolayers were on average a fifth narrower than tunnelling spectra give on a substrate (which itself narrows them), and the ionisation energies of three dichalcogenides were within 0.15 eV of the usual values on a substrate, so that with the narrow gaps their affinities came out 0.4 to 0.6 eV too large, while wide-gap BN's ionisation energy was 1.5 eV too small. Those tests were all without HSE06."}, "notes": ["Here k is in the reciprocal vectors of the layer's cell.", "The layer's other figures leave out spin–orbit coupling.", "The layer was relaxed with about 14 Å of vacuum between its images, keeping its symmetry, and wasn't tested for distortions or unstable vibrations. Its cell is converged to about 0.3% by its stress, with any steps made between relaxations in fixed cells.", "The space group and the ground state are the bulk crystal's, as are the sizes of the errors in the later notes, though their warnings about the method hold for the layer too.", "The remaining notes are on the crystal's structure and ground state.", "The gap in r²SCAN+rVV10 is typically 20 to 30% too narrow, by our tests."], "caution": "Some of these results are doubtful; see the notes after them.", "structure": {"free_layer": {"layer_group_in_its_standard_setting": "c211", "cell": {"a": 6.653, "b": 6.806, "gamma": 119.26}, "columns": ["element", "x", "y", "height_Å"], "atoms": [["Sb", 0.1568, 0.523, -2.208], ["Sb", 0.6338, 0.477, 2.208], ["P", 0.5716, 0.0519, -1.44], ["P", 0.6616, 0.5167, -1.154], ["P", 0.1449, 0.4833, 1.154], ["P", 0.5196, 0.9481, 1.44], ["O", 0.7702, 0.1265, -2.342], ["O", 0.8882, 0.5924, -1.86], ["O", 0.5165, 0.5969, -1.854], ["O", 0.3341, 0.8621, -1.823], ["O", 0.5123, 0.248, -1.132], ["O", 0.1149, 0.4131, -0.327], ["O", 0.6381, 0.0, 0.0], ["O", 0.7018, 0.5868, 0.327], ["O", 0.2643, 0.752, 1.132], ["O", 0.4721, 0.1379, 1.823], ["O", 0.9195, 0.4031, 1.854], ["O", 0.2958, 0.4076, 1.86], ["O", 0.6437, 0.8735, 2.342]], "relaxed_in": "r²SCAN+rVV10"}, "bulk_crystal": {"cell": {"a": 11.96, "b": 6.713, "c": 13.45, "beta": 107.49}, "sites": [["Sb", "8f", 0.2016, 0.0108, 0.0728], ["P", "8f", 0.0136, 0.3759, 0.3621], ["P", "8f", 0.2266, 0.4905, 0.6612], ["O", "4e", 0, 0.2812, 0.25], ["O", "8f", 0.0042, 0.2162, 0.4343], ["O", "8f", 0.0929, 0.4712, 0.6601], ["O", "8f", 0.118, 0.484, 0.8893], ["O", "8f", 0.2009, -0.0037, 0.7241], ["O", "8f", 0.2442, 0.3245, 0.1034], ["O", "8f", 0.2513, 0.3088, 0.6053]], "relaxed_in": "r²SCAN+rVV10", "starting_structure": "a guess, made by putting other elements into another crystal's structure, and relaxing or resizing it with learned potentials"}}, "values": {"exfoliation_energy_meV_per_Å2": 30.0, "exfoliation_energy_meV_per_atom": 63, "exfoliation_energy_without_relaxing_the_layer_meV_per_Å2": 36.0, "layer_band_gap_eV": 5.39, "layer_gap_is_direct": null, "layer_least_direct_gap_eV": 5.41, "layer_least_direct_gap_at": "a point near k = (0.53, −0.18)", "layer_band_gap_hse06_eV": 6.23, "layer_band_gap_with_spin_orbit_eV": 5.28, "layer_ionisation_energy_eV": 7.42, "layer_electron_affinity_eV": 2.03, "layer_magnetic_order": "none", "layer_thickness_between_outermost_nuclei_Å": 4.68, "layer_strain_when_freed_percent": {"least": -0.9, "greatest": -0.7}, "layer_spacing_in_the_crystal_Å": 6.41, "shortest_contact_between_layers_Å": 2.86}, "ground_state": {"method": "r²SCAN+rVV10", "program": "dft", "energy_above_hull_meV_per_atom": 0, "magnetic_order": "none"}, "notes_on_the_results": {"notes": ["The layer's gap comes out indirect, with its valence top at k = (0.5, 0) and its conduction bottom at a point near k = (0.54, −0.27), but by under 0.1 eV, too little for the method to settle.", "In HSE06, by the DFT code, at the same positions and without spin–orbit coupling, the layer's gap is 6.23 eV, direct or nearly so. The crystal's gap in HSE06 is 5.96 eV.", "In the DFT code's r²SCAN+rVV10, the layer's gap is 5.28 eV with spin–orbit coupling and 5.39 eV without.", "The shortest contact between the crystal's layers is Sb–O, which may be partly a chemical bond, unlike those in the van der Waals crystals of our tests."]}, "run_times": {"this_property": ["r²SCAN+rVV10 single point, 11 runs (38 atoms, 48 k-points): 12 to 20 s each on 16 vCPUs (AMD EPYC), summing to 3.0 min.", "r²SCAN+rVV10 single point, 3 runs (19 atoms, cell with vacuum): from 14 s (9 k-points) to 19 s (16 k-points) on 4 vCPUs (AMD EPYC), summing to 52 s.", "r²SCAN+rVV10 relaxation in a fixed cell, 4 runs (19 atoms, 16 k-points, cell with vacuum): from 14 s (6 steps) to 17 s (8 steps) on 16 vCPUs (AMD EPYC), summing to 63 s.", "r²SCAN+rVV10 single point with band energies, 4 runs (19 atoms): from 19 s (12 k-points, bands at 37 k-points) to 25 s (12 k-points, bands at 44 k-points) on 16 vCPUs (AMD EPYC), summing to 87 s.", "HSE06 single point with band energies, 2 runs: 30 s (38 atoms, 15 k-points, bands at 3 k-points) and 37 s (19 atoms, 9 k-points, bands at 5 k-points, cell with vacuum) on 16 vCPUs (AMD EPYC).", "r²SCAN+rVV10+SOC single point with band energies, 2 runs (19 atoms, 9 k-points, cell with vacuum): 20 s (with a search for the band edges over many further k-points) and 26 s (bands at 12 k-points) on 16 vCPUs (AMD EPYC).", "Together these used 2.0 vCPU-hours."]}}